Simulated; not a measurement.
{"formula": "TiAuZn4", "space_group": "P6/mmm", "property": "relaxed structure and formation energy", "method": {"name": "r²SCAN", "program": "dft", "known_error": "On alloys and other crystals with few anions or none in our tests, it missed measured formation enthalpies by 0.05 eV per atom and volumes by 1.5% on average. Its competing phases and elements may have used any of our builds. Put on one zero, their energies agreed within 0.13 meV per atom in nine of ten, but about one magnetic run in fifty ended in another state."}, "notes": ["A learned potential took the relaxation's first steps, and DFT finished it. No distortion of lower symmetry was looked for, except any that an order of spins or orbitals brings, so the crystal may be unstable against one.", "The values with spin–orbit coupling rest on a further run, with no atom moved and the spins started along c. All the others leave it out.", "The hull is built from a list of measured and predicted phases of these elements, in the same method. Most of those were relaxed by a learned potential and then loosely by DFT, which in a few left the potential's cell as it was.", "In our tests the cohesive energies of 22 transition metals missed by 0.4 eV per atom on average, and a compound carries its elements' errors in proportion.", "The states at the Fermi level are averaged over about 0.1 eV.", "The formation energy is relative to ω-Ti (lower in r²SCAN than its usual form), fcc Au and hcp Zn.", "Our list of phases has no other structure of this formula, so none was compared."], "caution": "Some of these results are doubtful; see the notes after them.", "structure": {"cell": {"a": 4.263, "c": 5.708}, "sites": [["Ti", "1a", 0, 0, 0], ["Au", "1b", 0, 0, 0.5], ["Zn", "4h", "1/3", "2/3", 0.2425]], "relaxed_in": "r²SCAN", "before_relaxation": {"source": "a calculated one from the Alexandria database", "space_group": "P6/mmm", "cell": {"a": 4.32, "c": 5.747}, "sites": [["Ti", "1a", 0, 0, 0], ["Au", "1b", 0, 0, 0.5], ["Zn", "4h", "1/3", "2/3", 0.2413]]}}, "values": {"formation_energy_eV_per_atom": -0.219, "energy_above_hull_meV_per_atom": 30, "cohesive_energy_eV_per_atom": 2.55, "band_gap_eV": 0.0, "states_at_fermi_level_per_eV_per_atom": 0.42, "unenhanced_sommerfeld_coefficient_mJ_per_K2_per_mol_of_atoms": 1.0, "density_g_per_cm3": 9.36, "volume_Å3_per_atom": 14.97, "magnetic_order": "antiferromagnetic", "kind_of_order_is_decided_in_this_method": true, "net_moment_μB_per_formula_unit": 0.0, "formation_energy_with_spin_orbit_eV_per_atom": -0.227, "band_gap_with_spin_orbit_eV": 0.0, "states_at_fermi_level_with_spin_orbit_per_eV_per_atom": 0.42, "dimensions_of_bonding": 3, "is_polar": false, "nearest_neighbours_Å": {"Zn–Zn": 2.46, "Ti–Zn": 2.82, "Ti–Au": 2.85}, "neighbours": {"Ti": "12 Zn at 2.82 Å and 2 Au at 2.85 Å", "Au": "2 Ti at 2.85 Å and 12 Zn at 2.87 Å", "Zn": "5 Zn (3 at 2.46, 1 at 2.77 and 1 at 2.94 Å), 3 Ti at 2.82 Å and 3 Au at 2.87 Å"}, "lowest_mixture_of_other_formulas": [{"formula": "AuZn3", "space_group": "Pm-3n", "share_of_atoms": 0.5, "formation_energy_eV_per_atom": -0.18, "structure_is_from": "the Materials Project"}, {"formula": "TiZn2", "space_group": "P6_3/mmc", "share_of_atoms": 0.375, "formation_energy_eV_per_atom": -0.29, "structure_is_from": "the Materials Project"}, {"formula": "TiAuZn", "space_group": "P6_3/mmc", "share_of_atoms": 0.125, "formation_energy_eV_per_atom": -0.401, "structure_is_by_analogy": true}], "energy_above_that_mixture_meV_per_atom": 30}, "notes_on_the_results": {"notes": ["Only some starts reach its moments, and DFT often gives such a metal moments that the real one lacks, so this one's may not be real."]}, "run_times": {"relaxation_and_ground_state": ["The learned potential PET-MAD, first guess at the structure, which DFT may not use (6 atoms): 15 s on 4 vCPUs (AMD EPYC).", "r²SCAN single point, 14 runs: from 8 s (6 atoms, 384 k-points, light settings) to 39 s (12 atoms, 192 k-points, spin-polarised, light settings) on 4 vCPUs (AMD EPYC), summing to 5.1 min.", "r²SCAN single point (12 atoms, 648 k-points, spin-polarised): 18 s on 16 vCPUs (AMD EPYC).", "r²SCAN relaxation, 5 runs: from 8 s (6 atoms, 1,296 k-points, 4 steps) to 28 s (12 atoms, 648 k-points, spin-polarised, 4 steps) on 16 vCPUs (AMD EPYC), summing to 68 s.", "r²SCAN single point with band energies (12 atoms, 648 k-points, bands at 230 k-points, spin-polarised): 27 s on 16 vCPUs (AMD EPYC).", "r²SCAN single point with density of states (12 atoms, 108 k-points, 864-point k-mesh for the density of states, spin-polarised): 18 s on 16 vCPUs (AMD EPYC).", "r²SCAN+SOC single point with density of states (12 atoms, 108 k-points, 864-point k-mesh for the density of states): 60 s on 16 vCPUs (AMD EPYC).", "Together these used 72 vCPU-minutes."]}}